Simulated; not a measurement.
{"title": "F* + H* → HF(g), at two neighbouring top atoms (Si–F and Si–H) on otherwise H-covered 4H-SiC(0001)", "sort": "recombinative desorption", "process": "epitaxy on 4H-SiC from the vapour, or its doping, pretreatment or contamination", "equation": "F* + H* → HF(g)", "surface": "H-covered 4H-SiC(0001): the face that ends in Si. Each dangling bond bears H, except at the reacting site. The site is two neighbouring top atoms (Si and Si), of which the first bears F and the second H. In the equation, * marks a group on the surface.", "series": [{"series": "recombinative desorption, as the reaction changes (crystal: 4H-SiC; face: (0001); cover of the other sites: H; site: two neighbouring top atoms)", "what_changes": "the reaction", "here": "F* + H* → HF(g), at two neighbouring top atoms (Si–F and Si–H)"}, {"series": "recombinative desorption, as the face changes (reaction: F* + H* → HF(g); crystal: 4H-SiC; cover of the other sites: H)", "what_changes": "the face", "here": "(0001), at two neighbouring top atoms (Si–F and Si–H)"}], "method": {"slab": "The slab has 8 atomic layers, and was built at the bulk's r²SCAN+rVV10 lattice constants. Its lowest two layers are held, as is the underside's ending of H. The top's reconstruction and cover were chosen, and weren't tested against others. For this record DFT relaxed all but the 36 held atoms of the slab's 120 (Si₄₈C₄₈H₂₃F), in a periodic cell of 10.65 by 10.65 Å at 120° (0.98 nm²) that is 22.5 Å high. Any DFT that went into making the slab beforehand, as for its lattice constants, was done in our DFT code, another plane-wave PAW code.", "dft": "Plane-wave PAW DFT in VASP 6.6.1, with a cutoff of 500 eV, a 2×2 mesh of k-points shifted from Γ by 0.5 and 0.5 of a step, Gaussian smearing of 0.02 eV and a dipole correction. Each gas is one molecule in a box, at the same cutoff. The PAW datasets are VASP's C_GW_new, F_GW_new, H_GW and Si, whose projectors are applied in real space on slabs. Structures were converged on r²SCAN+rVV10's own forces, to 0.03 eV/Å unless a doubt says otherwise, by our optimiser, in which a learned potential only chooses the next point. Each energy is then a single point from a fresh start, with its total moment held at a whole number. Where a closed shell on a slab had orbitals that polarise easily, or a narrow gap, a start with opposed moments was tried too, and a triplet if that won, if the gap was narrow or, in r²SCAN+rVV10, if one atom had filled and empty levels close together. A molecule with a small gap was tried at other total moments. Other methods began from r²SCAN+rVV10's moments, and on a slab kept an open shell's total. The lowest state is given, and that search can miss a lower one. The values in HSE06-D3(BJ), rev-vdW-DF2 and RPBE are such single points on r²SCAN+rVV10's structures, and not those methods' own minima or saddles. RPBE has no dispersion term, so can put a state that dispersion binds, as it does a large adsorbed molecule, far too high. Short launches in RPBE start each run, seed its spins, and print the charges of r²SCAN+rVV10's orbitals, which they then hold still. Their energies and forces, of which VASP can warn, aren't used.", "search": "Paths were searched with the potential PET-MAD (PET-MAD-S 1.6, learned from r²SCAN without spin), with D3(BJ) added. From 1 choice of reacting atoms it relaxed 80 poses with the bonds half made, tried to climb from 1 of them to saddles, and drove the bonds from 10 other starts, and found 10 paths, repeats included. One of the lowest paths was then tried in DFT. A lower path, or another reaction altogether, may exist.", "zero_point_terms": "They are harmonic, from the vibrations of 9 atoms at and around the reacting bonds, with all the others held. Each is for r²SCAN+rVV10's own states, and needn't suit a method whose value is between others. DFT's are from central differences of 0.03 Å, which soften the turning of an X–H, so that a free H₂'s or HF's reads up to about 200i cm⁻¹. "}, "known_errors": ["This sort of step missed our check against measurements. Against 6 measured barriers to the desorption of H₂ from Si, Ge and diamond, and of HCl and HBr from Ge, with zero-point terms added and the lowest of our mechanisms for each, r²SCAN+rVV10 was off by 0.33 eV on average (15% of their mean size), and too high in 4. On the same structures the error was 0.34 eV (15%) in HSE06-D3(BJ), 0.43 eV (19%) in rev-vdW-DF2, 0.49 eV (21%) in RPBE. Of 8 differences over 0.3 eV between those cases, r²SCAN+rVV10 had the right sign in 8, and was off by 0.63 eV (39%) on average. Most of the references rest on desorption peaks with an assumed prefactor, and are uncertain by about 15%. The largest misses, on diamond, are each for one mechanism. These checks, and any counts of repeated searches, are from calculations in our DFT code, another code. On our DFT code's structures for 81 cases, VASP's barriers and energies differed from that code's by a mean 0.016 eV in r²SCAN+rVV10 (1.4% of their mean size), by 0.009 eV or less in HSE06-D3(BJ) and RPBE (under 1%), and by 0.031 eV in rev-vdW-DF2 (3%). In the 38 quickest of 64 cases that were repeated whole, r²SCAN+rVV10's values differed by a median 0.013 eV (1%). But three of those searches ended with another path or site, and had values up to fourfold, or 1.5 eV, apart.", "In 94 random steps of this kind, a second search with two to four times the tries found a path more than 0.1 eV lower, or one with no barrier, in 6, where barriers averaged 1.0 eV. Six slower ones hadn't ended, and neither search can find a mechanism that wasn't among its routes.", "In our DFT code, a finer k-mesh moved barriers and reaction energies by under 0.01 eV on average (under 1%), and by 0.17 eV at most.", "Energies are electronic ones, extrapolated to no smearing, with no zero-point, thermal or entropy terms and no spin–orbit coupling. They hold for this slab and coverage, and the slab's size wasn't varied for this case."], "doubts": ["Some of these results are doubtful; see the notes after them."], "reacting_bonds": {"site_and_mechanism": "the two groups join and leave", "bonds_to_form": ["F119–H120"], "bonds_to_break": ["Si1–H120"], "bonds_free_to_break_or_stay": ["Si5–F119"]}, "outcome": "No saddle was found, and the barrier is unknown. A rough scan of the bonds' lengths rose 0.43 eV above both the path's start and the products apart.", "values": [{"quantity": "barrier", "definition": "No saddle was found, in r²SCAN+rVV10. The other methods didn't test that.", "eV": null}, {"quantity": "reaction energy", "definition": "The energy of the products apart less that of the surface before the step. It's negative where the step releases energy. The surface after is the lowest of 2 relaxed forms.", "eV": {"r²SCAN+rVV10": 4.59, "HSE06-D3(BJ)": 4.54, "rev-vdW-DF2": 4.42, "RPBE": 3.99}, "agreement": "The slab's 3 methods with dispersion agree on the sign, and span 0.17 eV, or 4% of r²SCAN+rVV10's value. RPBE, without dispersion, has the same sign as r²SCAN+rVV10.", "zero_point_term_to_add_eV": {"r²SCAN+rVV10": -0.08}}], "notes": ["HSE06-D3(BJ)'s exact exchange is on VASP's coarser grid (PRECFOCK = Fast). "], "states": {"about": "All of these are r²SCAN+rVV10's, unless a key names another method. An atom's number is its place in the cell, and a bonded neighbour is any atom within about 1.3 times the sum of the covalent radii, which at a saddle can be a mere contact. Energies count from the surface before the step, with any arriving gas far away. Stiff vibrations are the harmonic ones above 1300 cm⁻¹, of the atoms around the reacting bonds alone. An atom's moment is that within its Voronoi cell. A slab's gap and edges are those of the whole thin slab at its k-points, surface states and underside included, so they aren't the material's own. Those points omit Γ, so they can overstate even the slab's gap, and serve only to compare states. Where a molecule has no bound empty level, its LUMO is a state of its box. The dipole is the whole cell's, and is positive where its positive end is on top. Bader's charges are from VASP's smooth valence density, in basins that critic2 found, and in tests lay up to 0.23 e from those of our DFT code (about 6% of Si's, and 10% of H's). ", "in_order": [{"state": "the surface before the step", "is": "a minimum", "energy_eV": 0.0, "lengths_Å": {"F119–H120": 3.09, "Si1–H120": 1.49, "Si5–F119": 1.61}, "stiff_vibrations_per_cm": [2185], "bonded_neighbours_Å": {"Si1": "H120 1.49, C13 1.88, C23 1.88, C15 1.88", "Si5": "F119 1.61, C18 1.86, C19 1.86, C15 1.86", "F119": "Si5 1.61", "H120": "Si1 1.49"}, "bader_charges_e": {"Si1": 2.72, "Si5": 2.91, "F119": -0.86, "H120": -0.65}, "gap_eV": {"r²SCAN+rVV10": 3.15, "HSE06-D3(BJ)": 3.75}, "band_edges_from_the_vacuum_eV": {"r²SCAN+rVV10": {"highest_filled": -6.36, "lowest_empty": -3.21}, "HSE06-D3(BJ)": {"highest_filled": -6.74, "lowest_empty": -3.0}}, "dipole_e_Å": -1.08}, {"state": "the path's start", "is": "a minimum", "energy_eV": 0.0, "lengths_Å": {"F119–H120": 3.09, "Si1–H120": 1.49, "Si5–F119": 1.61}}, {"state": "the path's end", "is": "no minimum, but the point to which the atoms were dragged", "energy_eV": 5.02, "lengths_Å": {"F119–H120": 0.93, "Si1–H120": 3.63, "Si5–F119": 3.85}}, {"state": "the surface after the step", "is": "a minimum", "bonded_neighbours_Å": {"Si1": "C15 1.88, C23 1.88, C13 1.88", "Si5": "C15 1.88, C19 1.88, C18 1.88"}, "bader_charges_e": {"Si1": 2.06, "Si5": 2.06}, "moments_muB": {"cell": 2.0, "Si1": 0.65, "Si5": 0.65}, "gap_eV": {"r²SCAN+rVV10": 1.65, "HSE06-D3(BJ)": 2.12}, "band_edges_from_the_vacuum_eV": {"r²SCAN+rVV10": {"highest_filled": -5.28, "lowest_empty": -3.63}, "HSE06-D3(BJ)": {"highest_filled": -5.54, "lowest_empty": -3.42}}, "dipole_e_Å": -1.02}, {"state": "the leaving gas", "is": "a molecule of HF", "lengths_Å": {"F119–H120": 0.92}, "stiff_vibrations_per_cm": [4059], "bonded_neighbours_Å": {"F119": "H120 0.92", "H120": "F119 0.92"}, "bader_charges_e": {"F119": -0.77, "H120": 0.77}, "homo_lumo_gap_eV": {"r²SCAN+rVV10": 9.71, "HSE06-D3(BJ)": 10.73}}]}, "structures": {"about": "Positions in Å of the reacting groups and the atoms that hold them, with the vacuum along +z. The slab is periodic in its plane, so two bonded atoms may be printed a cell apart. The minima and saddles are r²SCAN+rVV10's.", "the path's start": "Si1 1.78 0.00 15.25; Si5 1.78 3.08 15.21; C13 3.55 0.00 14.63; C15 0.89 1.54 14.63; C18 3.55 3.08 14.63; C19 0.89 4.61 14.63; C23 0.89 -1.54 14.63; F119 1.77 3.07 16.82; H120 1.78 -0.01 16.74", "the surface after the step": "Si1 1.78 0.00 15.22; Si5 1.78 3.08 15.22; C13 3.56 0.00 14.63; C15 0.88 1.54 14.63; C18 3.56 3.07 14.63; C19 0.88 4.62 14.63; C23 0.88 -1.55 14.63"}, "notes_on_the_results": {"doubts": ["The total spin changes between the path's end and the products apart. The crossing between the spin states wasn't calculated, and may lie higher or slow the step.", "The products apart have unpaired spins, which the path's end lacks, and the stretch on which those unpair wasn't calculated."]}, "run_times": ["relaxations with the learned potential PET-MAD and D3(BJ) (120 atoms): 30 s on 8 vCPUs (AMD EPYC).", "search for the step's paths with the learned potential PET-MAD and D3(BJ) (120 atoms): 698 s on 16 vCPUs (AMD EPYC).", "r²SCAN+rVV10 relaxation in VASP, with the learned potential PET-MAD choosing the steps, 5 runs (118 to 120 atoms): 368 to 2,397 s each on 32 vCPUs (AMD EPYC, Intel Xeon).", "r²SCAN+rVV10 single point in VASP, after a rough start in RPBE, 8 runs (118 to 120 atoms): 330 to 2,546 s each on 32 vCPUs (AMD EPYC).", "r²SCAN+rVV10 search for saddles and their ends in VASP, with the learned potential PET-MAD choosing the steps (120 atoms): 11,621 s on 32 vCPUs (AMD EPYC).", "r²SCAN+rVV10 relaxation of a molecule in VASP, with the learned potential PET-MAD choosing the steps (2 atoms): 82 s on 8 vCPUs (AMD EPYC).", "r²SCAN+rVV10 single point of a molecule in VASP, after a rough start in RPBE (2 atoms): 126 s on 8 vCPUs (AMD EPYC).", "rev-vdW-DF2 single point of a molecule in VASP, after a rough start in RPBE (2 atoms): 35 s on 8 vCPUs (AMD EPYC).", "RPBE single point of a molecule in VASP, after a rough start in RPBE (2 atoms): 20 s on 8 vCPUs (AMD EPYC).", "HSE06-D3(BJ) single point of a molecule in VASP, after a rough start in RPBE (2 atoms): 27 s on 8 vCPUs (AMD EPYC).", "rev-vdW-DF2 single point in VASP, after a rough start in RPBE (120 atoms): 320 s on 16 vCPUs (Intel Xeon).", "RPBE single point in VASP, after a rough start in RPBE (120 atoms): 190 s on 16 vCPUs (Intel Xeon).", "HSE06-D3(BJ) single point in VASP, after a rough start in RPBE, 2 runs (118 to 120 atoms): 1,289 to 3,794 s each on 32 vCPUs (AMD EPYC, Intel Xeon).", "rev-vdW-DF2 single point in VASP, after a rough start in RPBE (118 atoms): 621 s on 32 vCPUs (AMD EPYC).", "RPBE single point in VASP, after a rough start in RPBE (118 atoms): 233 s on 32 vCPUs (Intel Xeon).", "r²SCAN+rVV10 force constants by finite differences in VASP, 2 runs (118 to 120 atoms): 4,455 to 6,001 s each on 32 vCPUs (AMD EPYC, Intel Xeon).", "r²SCAN+rVV10 force constants by finite differences in VASP (2 atoms): 309 s on 8 vCPUs (Intel Xeon)."]}